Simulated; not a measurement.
{"title": "Co-reactant's ligand exchange, on α-cristobalite SiO₂(101) with 4.9 single silanols per nm²: first Zr(NEtMe)₄ binds at O–H and loses NEtMe as HNEtMe; and in this step H₂O replaces the grafted group's NEtMe with OH, releasing HNEtMe", "sort": "co-reactant's ligand exchange", "process": "Steps of this sort occur in a co-reactant's half-cycle of atomic layer deposition. These molecules and this surface are one of many combinations that were calculated for comparison, and need not be a working process.", "equation": "O–Zr(NEtMe)₃* + H₂O → O–Zr(NEtMe)₂(OH)* + HNEtMe", "notation": "A star marks what is bound to the surface. The atoms before a grafted atom count the surface's hydrogens that its ligands have taken, and it may be bonded to more. NEtMe is ethylmethylamido.", "surface": "α-cristobalite SiO₂(101) with 4.9 single silanols per nm², carrying the product of O–H* + Zr(NEtMe)₄ → O–Zr(NEtMe)₃* + HNEtMe. Its Zr atom is bonded to one O and one OH of the face's own", "molecules": ["Zr(NEtMe)₄, tetrakis(ethylmethylamido)zirconium (TEMAZ)", "H₂O, water", "HNEtMe, ethylmethylamine"], "series": [{"series": "on several surfaces: first Zr(NEtMe)₄ binds at X–H and loses NEtMe as HNEtMe; and in this step H₂O replaces the grafted group's NEtMe with OH, releasing HNEtMe", "what_changes": "the surface", "here": "α-cristobalite SiO₂(101) with 4.9 single silanols per nm²"}, {"series": "on α-cristobalite SiO₂(101) with 4.9 single silanols per nm²: first M(NEtMe)₄ binds at O–H and loses NEtMe as HNEtMe; and in this step H₂O replaces the grafted group's NEtMe with OH, releasing HNEtMe", "what_changes": "the central atom M", "here": "Zr"}, {"series": "on α-cristobalite SiO₂(101) with 4.9 single silanols per nm²: first ZrL₄ binds at O–H and loses L as HL; and in this step H₂O replaces the grafted group's L with OH, releasing HL", "what_changes": "the ligand L", "here": "NEtMe"}, {"series": "on α-cristobalite SiO₂(101) with 4.9 single silanols per nm²: first Zr(NEtMe)₄ binds at O–H and loses NEtMe as HNEtMe; and in this step HY replaces the grafted group's NEtMe with Y, releasing HNEtMe", "what_changes": "the molecule HY", "here": "H₂O"}, {"series": "on α-cristobalite SiO₂(101) with 4.9 single silanols per nm²: first Zr(NEtMe)₄ binds at O–H and loses NEtMe as HNEtMe; and in this step H₂O replaces the grafted group's NEtMe with OH, releasing HNEtMe, with or without a helper, whose own adsorption counts in energies from the gas", "what_changes": "the helping molecule", "here": "none"}, {"series": "on α-cristobalite SiO₂(101) with 4.9 single silanols per nm²: H₂O replaces one NEtMe of grafted Zr(NEtMe)₄ after another", "what_changes": "the number of ligands already replaced", "here": 0}], "method": {"slab": "The slab was cut from the bulk crystal, with two sheets of tetrahedra. Its lowest layers are held at the bulk's places, and their cut bonds are capped with H. Its top was annealed with the learned potential PET-MAD-S 1.6, and r²SCAN+rVV10 then chose among several forms. The cell has r²SCAN+rVV10's own lattice constants. For this record DFT relaxed all but the 40 held atoms of the slab's 148 (ZrSi₃₂C₉H₃₉N₃O₆₄), in a periodic cell of 12.86 by 12.86 Å at 99° (1.63 nm²) that is 27.5 Å high.", "dft": "Plane-wave PAW DFT in our DFT code, with a cutoff of 540 eV (around which the plane waves fade out), the Γ point alone, Gaussian smearing of 0.01 eV and a dipole correction. Each gas is one molecule in a box, at the same cutoff. Structures were converged on r²SCAN+rVV10's own forces, to 0.03 eV/Å unless a doubt says otherwise, by our optimiser, in which a learned potential only chooses the next point. Each energy is then a single point with a search for lower electronic states, magnetic ones included. The values in HSE06-D3(BJ), rev-vdW-DF2, RPBE and ωB97M-V are such single points on r²SCAN+rVV10's structures, and not those methods' own minima or saddles. RPBE has no dispersion term, so can put a state that dispersion binds, as it does a large adsorbed molecule, far too high.", "search": "Paths were searched with the potential PET-MAD (PET-MAD-S 1.6, learned from r²SCAN without spin), with D3(BJ) added. From 9 choices of reacting atoms it relaxed 406 poses with the bonds half made, tried to climb from 49 of them to saddles, and drove the bonds from 30 other starts, and found 43 paths, repeats included. The choices were of these sorts: at the grafted Zr, with the molecule's hydrogen going straight to the NEtMe; at the grafted Zr, with the molecule's proton passed on by an OH bonded to one Si; at the grafted Zr, with the molecule's proton passed on by an OH bonded to one Si and one Zr. A second learned potential made 163 further searches for saddles and relaxed 200 poses of the adsorbed gas. 3 of the lowest paths were then tried in DFT. A path, or another reaction altogether, may exist.", "zero_point_terms": "They are harmonic, from the vibrations of 20 atoms at and around the reacting bonds, with all the others held. Each is for r²SCAN+rVV10's own states, and needn't suit a method whose value is between others. None is given for a value whose free molecule isn't wholly among those atoms.", "warnings": "The optimiser's points go through the program's interface for dynamics, which can warn of a trajectory's energy whenever the search jumps to an unrelated structure. A real change of electronic state at a given structure shows against its single point, and is then listed as a doubt."}, "known_errors": ["This sort of step missed our check against measurements. Against 4 measured apparent activation energies, of silanes with silica's OH and of water with Al–CH₃, with zero-point terms added, r²SCAN+rVV10 was off by 0.27 eV on average (31% of their mean size), and too low in 2. On the same structures the error was 0.26 eV (30%) in HSE06-D3(BJ), 0.28 eV (33%) in rev-vdW-DF2, 0.48 eV (56%) in RPBE. Of 5 differences over 0.3 eV between those cases, r²SCAN+rVV10 had the right sign in 3, and was off by 0.45 eV (55%) on average. One reference was measured in supercritical CO₂, and one is our slope through two measured rates. No barrier of a metal precursor, or on a nitride, was checked. As a rough test of energies, one molecule's ligand exchanges in r²SCAN+rVV10 released this share of a whole cycle's measured heat, which includes the film's condensation: 72% for Al₂O₃.", "In 97 random steps of this kind, searched with one potential, a second search with twice the tries found a path more than 0.1 eV lower, or one with no barrier, in 16, where barriers averaged 0.9 eV. Three slower ones hadn't ended, and neither search can find a mechanism that wasn't among its routes.", "On our structures, mostly of non-metals, VASP's single points repeated 133 of r²SCAN+rVV10's barriers to 0.008 eV on average (1% of their mean size), and 159 reaction energies to 0.012 eV (1%). A finer k-mesh moved such values by under 0.01 eV on average (under 1%), and by 0.17 eV at most.", "Energies are electronic ones, extrapolated to no smearing, with no zero-point, thermal or entropy terms and no spin–orbit coupling. They hold for this slab and coverage, and the slab's size wasn't varied for this case."], "reacting_bonds": {"where_the_product's_search_began": "at the grafted Zr, with the molecule's proton passed on by an OH bonded to one Si", "bonds_to_form": ["Zr112–O149", "H150–O105", "H109–N115"], "bonds_to_break": ["O149–H150", "O105–H109"], "bonds_free_to_break_or_stay": ["Zr112–N115"]}, "outcome": "No path for this step was found, so the barrier is unknown. One search ended thus: “The search hadn't ended after 540 DFT calculations.” The product is the lowest that a separate search with the potential found, relaxed by DFT.", "values": [{"quantity": "barrier", "definition": "No path was found.", "eV": null}, {"quantity": "adsorption energy", "definition": "The energy of the adsorbed complex less that of the reactants apart. It's negative where the gas binds, before it reacts. Only places near the reacting sites were searched.", "eV": {"r²SCAN+rVV10": -0.79, "HSE06-D3(BJ)": -0.74, "rev-vdW-DF2": -0.72, "RPBE": -0.27, "ωB97M-V": -0.73}, "agreement": "The slab's 4 methods with dispersion agree on the sign, and span 0.07 eV, or 9% of r²SCAN+rVV10's value. RPBE, without dispersion, has the same sign as r²SCAN+rVV10.", "zero_point_term_to_add_eV": {"r²SCAN+rVV10": 0.13}}, {"quantity": "reaction energy", "definition": "The energy of the products apart less that of the reactants apart. It's negative where the step releases energy.", "eV": {"r²SCAN+rVV10": -0.63, "HSE06-D3(BJ)": -0.6, "rev-vdW-DF2": -0.61, "RPBE": -1.2, "ωB97M-V": -0.62}, "agreement": "The slab's 4 methods with dispersion agree on the sign, and span 0.03 eV, or 5% of r²SCAN+rVV10's value. RPBE, without dispersion, has the same sign as r²SCAN+rVV10."}], "states": {"about": "All of these are r²SCAN+rVV10's, unless a key names another method. An atom's number is its place in the cell, and a bonded neighbour is any atom within about 1.3 times the sum of the covalent radii, which at a saddle can be a mere contact. Energies count from the surface before the step, with any arriving gas far away. Stiff vibrations are the harmonic ones above 1300 cm⁻¹, of the atoms around the reacting bonds alone. A slab's gap and edges are those of the whole thin slab at its k-points, surface states and underside included, so they aren't the material's own. Where a molecule has no bound empty level, its LUMO is a state of its box. The dipole is the whole cell's, and is positive where its positive end is on top.", "in_order": [{"state": "the surface before the step", "is": "a minimum", "lengths_Å": {"H109–N115": 1.69, "O105–H109": 1.02, "Zr112–N115": 2.14}, "bonded_neighbours_Å": {"O105": "H109 1.02, Si82 1.61", "H109": "O105 1.02", "Zr112": "O98 2.01, O104 2.56, N127 2.05, N139 2.05, N115 2.14", "N115": "C116 1.46, C114 1.48, Zr112 2.14"}, "bader_charges_e": {"O105": -1.52, "H109": 0.62, "Zr112": 2.47, "N115": -1.25}, "gap_eV": {"r²SCAN+rVV10": 3.59, "HSE06-D3(BJ)": 4.37}, "band_edges_from_the_vacuum_eV": {"r²SCAN+rVV10": {"highest_filled": -4.75, "lowest_empty": -1.17}, "HSE06-D3(BJ)": {"highest_filled": -5.37, "lowest_empty": -1.0}}, "dipole_e_Å": 0.33}, {"state": "the arriving gas", "is": "a molecule of H₂O", "lengths_Å": {"O149–H150": 0.96}, "stiff_vibrations_per_cm": [1642, 3811, 3913], "bonded_neighbours_Å": {"O149": "H150 0.96, H151 0.96", "H150": "O149 0.96"}, "bader_charges_e": {"O149": -1.13, "H150": 0.57}, "homo_lumo_gap_eV": {"r²SCAN+rVV10": 7.22, "HSE06-D3(BJ)": 7.97}}, {"state": "the adsorbed complex", "is": "a minimum off the path, the lowest that was found with the gas whole, which may lie at another site", "energy_eV": -0.79, "lengths_Å": {"O149–H150": 0.96, "O149–H101": 1.77, "O149–H108": 1.77}, "bonded_neighbours_Å": {"H101": "O97 0.97", "H108": "O104 0.98", "O149": "H150 0.96, H151 0.98", "H150": "O149 0.96"}, "bader_charges_e": {"H101": 0.65, "H108": 0.66, "O149": -1.21, "H150": 0.59, "sum over the atoms from the gas": 0.02}, "gap_eV": {"r²SCAN+rVV10": 3.61, "HSE06-D3(BJ)": 4.3}, "dipole_e_Å": 0.51}, {"state": "the surface after the step", "is": "a minimum", "lengths_Å": {"Zr112–O149": 2.03, "H150–O105": 1.0, "O149–H150": 1.65}, "stiff_vibrations_per_cm": [3071, 3765, 3845], "bonded_neighbours_Å": {"O105": "H150 1.00, Si82 1.61", "Zr112": "O98 2.00, O149 2.03, O104 2.58, N127 2.03, N139 2.05", "O149": "H151 0.96, Zr112 2.03", "H150": "O105 1.00"}, "bader_charges_e": {"O105": -1.51, "Zr112": 2.51, "O149": -1.25, "H150": 0.66}, "gap_eV": {"r²SCAN+rVV10": 3.73, "HSE06-D3(BJ)": 4.52}, "band_edges_from_the_vacuum_eV": {"r²SCAN+rVV10": {"highest_filled": -5.06, "lowest_empty": -1.33}, "HSE06-D3(BJ)": {"highest_filled": -5.68, "lowest_empty": -1.16}}, "dipole_e_Å": 0.22}, {"state": "the leaving gas", "is": "a molecule of C₃H₉N", "lengths_Å": {"H109–N115": 1.01}, "bonded_neighbours_Å": {"H109": "N115 1.01", "N115": "H109 1.01, C116 1.45, C114 1.45"}, "bader_charges_e": {"H109": 0.33, "N115": -1.03}, "homo_lumo_gap_eV": {"r²SCAN+rVV10": 5.15, "HSE06-D3(BJ)": 5.6}}]}, "structures": {"about": "Positions in Å of the reacting groups and the atoms that hold them, with the vacuum along +z. The slab is periodic in its plane, so two bonded atoms may be printed a cell apart. The minima and saddles are r²SCAN+rVV10's.", "the surface before the step": "Si82 3.34 2.77 12.81; O98 3.60 -1.41 13.79; O104 6.68 -1.01 14.20; O105 3.03 2.13 14.25; H109 3.75 1.76 14.88; Zr112 4.49 -0.92 15.52; C113 3.72 2.61 17.44; C114 4.77 1.52 17.27; N115 4.98 1.13 15.86; C116 6.07 1.92 15.28; H117 2.75 2.25 17.10; H118 3.98 3.49 16.85; H119 3.64 2.91 18.49; H120 5.73 1.84 17.69; H121 4.46 0.65 17.86; H122 5.93 2.99 15.49; H123 6.11 1.82 14.20; H124 7.05 1.64 15.69; N127 2.78 -0.97 16.65; N139 5.60 -2.25 16.62", "the surface after the step": "Si82 3.34 2.82 12.79; O98 3.56 -1.53 13.86; O104 6.71 -1.02 14.19; O105 3.00 2.20 14.24; Zr112 4.52 -1.06 15.55; N127 2.91 -1.11 16.80; N139 5.71 -2.40 16.56; O149 4.90 0.93 15.55; H150 3.72 1.78 14.78; H151 5.74 1.31 15.26"}, "run_times": ["search for the lowest product with the learned potential PET-MAD and D3(BJ), 2 runs (151 to 161 atoms): 692 to 761 s each on 16 vCPUs (AMD EPYC).", "first guesses at the step's saddles with the learned potential PET-MAD and D3(BJ), 3 runs (151 to 161 atoms): 619 to 1,002 s each on 16 vCPUs (AMD EPYC, Intel Xeon).", "relaxations with a learned potential, and not DFT, 4 runs (138 to 151 atoms): 24 to 78 s each on one shared H100.", "checks of the proposed structures with the learned potential PET-MAD and D3(BJ), 4 runs (151 to 161 atoms): 82 to 920 s each on 8 vCPUs (AMD EPYC).", "r²SCAN+rVV10 relaxation in our DFT code, with the learned potential PET-MAD choosing the steps, 20 runs (112 to 151 atoms): 32 to 207 s each on 16 vCPUs (AMD EPYC, Intel Xeon).", "r²SCAN+rVV10 single point in our DFT code, with a search for lower electronic states, 20 runs (112 to 151 atoms): 43 to 137 s each on 16 vCPUs (AMD EPYC).", "r²SCAN+rVV10 relaxation of a molecule in our DFT code, with the learned potential PET-MAD choosing the steps (49 atoms): 73 s on 16 vCPUs (AMD EPYC).", "r²SCAN+rVV10 single point of a molecule in our DFT code, with a search for lower electronic states (49 atoms): 75 s on 16 vCPUs (AMD EPYC).", "search for the step's paths with the learned potential PET-MAD and D3(BJ), 2 runs (151 atoms): 7,766 to 9,801 s each on 16 vCPUs (AMD EPYC, Intel Xeon).", "searches for saddles and their ends with a learned potential, and not DFT, 6 runs (151 atoms): 31 to 532 s each on one shared H100.", "turning groups about their bonds, with no energies, 2 runs: 2 to 3 s each on 4 vCPUs (AMD EPYC).", "r²SCAN+rVV10 relaxation of a molecule in our DFT code, with the learned potential PET-MAD choosing the steps, 3 runs (3 to 13 atoms): 12 to 26 s each on 8 vCPUs (AMD EPYC).", "r²SCAN+rVV10 single point of a molecule in our DFT code, with a search for lower electronic states, 3 runs (3 to 13 atoms): 15 to 46 s each on 8 vCPUs (AMD EPYC).", "r²SCAN+rVV10 search for saddles and their ends in our DFT code, with the learned potential PET-MAD choosing the steps, 2 runs (151 atoms): 13,204 to 13,773 s each on 16 vCPUs (AMD EPYC).", "rev-vdW-DF2 single point of a molecule in our DFT code, with a search for lower electronic states, 2 runs (3 to 13 atoms): 11 to 35 s each on 8 vCPUs (AMD EPYC, Intel Xeon).", "RPBE single point of a molecule in our DFT code, with a search for lower electronic states, 2 runs (3 to 13 atoms): 6 to 21 s each on 8 vCPUs (AMD EPYC, Intel Xeon).", "HSE06-D3(BJ) single point of a molecule in our DFT code, with a search for lower electronic states, 2 runs (3 to 13 atoms): 12 to 49 s each on 8 vCPUs (AMD EPYC, Intel Xeon).", "ωB97M-V single point of a molecule in our DFT code, with a search for lower electronic states, 2 runs (3 to 13 atoms): 34 to 121 s each on 8 vCPUs (AMD EPYC, Intel Xeon).", "rev-vdW-DF2 single point in our DFT code, with a search for lower electronic states, 4 runs (138 to 151 atoms): 72 to 80 s each on 16 vCPUs (AMD EPYC).", "RPBE single point in our DFT code, with a search for lower electronic states, 4 runs (138 to 151 atoms): 37 to 78 s each on 16 vCPUs (AMD EPYC).", "HSE06-D3(BJ) single point in our DFT code, with a search for lower electronic states, 4 runs (138 to 151 atoms): 13 to 18 s each on one H200.", "ωB97M-V single point in our DFT code, with a search for lower electronic states, 4 runs (138 to 151 atoms): 26 to 38 s each on one H200.", "r²SCAN+rVV10 force constants by finite differences in our DFT code, 4 runs (138 to 151 atoms): 705 to 1,537 s each on 16 vCPUs (AMD EPYC).", "r²SCAN+rVV10 force constants by finite differences in our DFT code, 2 runs (3 to 13 atoms): 35 to 338 s each on 8 vCPUs (AMD EPYC, Intel Xeon)."]}